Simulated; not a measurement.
{"formula": "YPd2Ge2", "space_group": "I4/mmm", "property": "optical response and colour of a metal", "method": {"name": "r²SCAN", "program": "dft", "known_error": "In our tests on 21 metals, its reflectance near 633 nm missed the measured one by 4 percentage points in the median, but by 19 to 28 in copper, TiN and AuAl₂, and in an earlier test by 38 in VN."}, "notes": ["The spectrum is that of independent particles, without local fields or spin–orbit coupling. The free electrons' damping isn't calculated, but taken as 0.1 eV. The transitions between bands are smeared by 0.1 eV, and their lifetimes, which would smooth peaks and dips, are left out.", "A reflectance is a flat surface's at normal incidence, and the colour is that of its mirror reflection in daylight. They and ε are means over polarisations. The film is free-standing and has that mean ε, and the sunlight is AM1.5G. The sphere is far smaller than the wavelength, and a value for a range is a mean over photon energy.", "The lowest plasmon is taken as the first energy at which ε₁ rises through zero with an ε₂ under 2, or under 5 if that zero is sharp. The strongest peak of energy loss can lie far higher. Over 8 eV ε₁ often grazes zero, so the plasmon can be many eV wide, and another zero could have counted. Its energy hasn't been tested against measurement."], "caution": "The crystal's structure or ground state is in some doubt; see the notes after the results.", "values": {"unscreened_plasma_energy_of_free_electrons_eV": 5.49, "least_unscreened_plasma_energy_over_polarisations_eV": 4.63, "polarisation_of_plasmon_and_onset": "along c", "lowest_plasmon_eV": 14.74, "interband_onset_eV": null, "reflectance_percent": {"450 nm": 39, "550 nm": 43, "633 nm": 55, "650 nm": 56}, "permittivity_at_633_nm": {"ε1": -4.0, "ε2": 10}, "interband_ε2": {"0.5 eV": 36, "0.75 eV": 33, "1 eV": 24, "1.25 eV": 18, "1.5 eV": 13, "2 eV": 9.3, "3 eV": 9.2, "5 eV": 7.9}, "plasmonic_quality_−ε1/ε2_at_633_nm": 0.4, "colour_CIELAB": {"L*": 73, "a*": 6, "b*": 7, "C*": 10}, "sunlight_absorbed_by_an_opaque_piece_percent": 41, "daylight_through_a_10_nm_film_percent": 45, "width_of_hyperbolic_range_eV": 0.0, "absorption_of_a_small_sphere_in_water_um2_per_um3": {"400 to 700 nm": 24, "700 to 1350 nm": 6.6}, "mean_interband_ε2_from_800_to_2500_nm": 25}, "structure": {"cell": {"a": 4.233, "c": 10.153}, "sites": [["Y", "2a", 0, 0, 0], ["Pd", "4d", 0, 0.5, 0.25], ["Ge", "4e", 0, 0, 0.3807]], "relaxed_in": "r²SCAN", "starting_structure": "a calculated one from the Open Quantum Materials Database"}, "ground_state": {"method": "r²SCAN", "program": "dft", "energy_above_hull_meV_per_atom": 0, "magnetic_order": "none"}, "notes_on_the_results": {"notes": ["The free electrons' plasma energy is 5.49 eV (4.6 across c and 6.9 along c). The plasmon is given for light polarised along c, where the crystal conducts best. That polarisation's ε₁ first rises through zero at 2.99 eV, but with an ε₂ of 6.2 that is too damped to count as a plasmon. The lowest zero that is sharp, or has little loss, is the plasmon at 14.74 eV.", "Up to 8 eV, the mean ε₂ of the transitions between bands has a local peak of 9.7 at 4.0 eV. For light polarised along c, the ε₂ of the transitions between bands is already over 1 at 0.3 eV, the lowest energy that is looked at, so no onset is given. A clear window, in which it stays under 1 just above the plasmon, is looked for only where the plasmon lies under 5 eV.", "At 633 nm, by axis, ε is −1.3 + 11i across c and −9.6 + 7.5i along c. Depending on the polarisation, it reflects 47% across c and 71% along c, a contrast of 24 points.", "The absorption of a small sphere of it in water has no strong, clear peak between 0.5 and 5 eV, but rises to 54 μm² per μm³ by 5 eV. The sphere's plasmon needs ε₁ near −3.5 and a small ε₂.", "From 2.12 eV to 2.99 eV, ε₁ is negative for one polarisation and positive for another, and that is the widest of several such stretches. But to count as hyperbolic it has to be larger in size than ε₂ in both, and no such range is 0.05 eV wide. Within that stretch it comes nearest at 2.48 eV, where ε is 4.1 + 10i across c and −3.0 + 6.2i along c.", "The remaining notes are on the crystal's structure and ground state.", "Learned potentials relaxed some other structures of this formula and put them higher, and DFT didn't calculate them, so one may still be lower."]}, "run_times": {"this_property": ["r²SCAN single point with independent-particle optics (5 atoms, 600 k-points, 43 empty bands): 3.2 min on 4 vCPUs (Intel Xeon 6975P-C)."]}}